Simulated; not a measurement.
{"formula": "Ga2S3", "space_group": "Imm2", "property": "lattice thermal conductivity", "of": {"temperature_K": 300}, "method": {"name": "the phonons' Boltzmann equation with three-phonon, four-phonon and isotope scattering, and wave-like tunnelling between branches, on forces from r²SCAN", "program": "The DFT code, phono3py 4.13 and FourPhonon 1.3, with our own scripts for the force constants", "known_error": "In our test of r²SCAN near 300 K on 44 crystals that are bonded in three dimensions, it lay typically 13% above single crystals' measured values and 50% above polycrystals', and one in ten was off by a factor of 2."}, "notes": ["The conductivity is a mean over directions, for the perfect lattice as it is at 0 K, whether or not that survives to this temperature.", "The force constants were fitted to the forces in 218 randomly displaced supercells, with Born charges found by perturbation theory with r²SCAN.", "The strongest bonds set the cubic forces' share, which says little of a loosely held atom.", "The carriers' medians are weighted by the heat that each mode carries, and that of the free path needn't be the product of the other two. These medians follow whichever modes still carry the heat, so more scattering can raise them.", "The carriers' speed along a direction is only its part that way, and the figures that name no direction are of the mean.", "Branches are counted from the lowest at each wavevector.", "The phonons' mesh has 2,210 wavevectors, and a listed mode's share of the heat is that of all its equivalent wavevectors together. The modes nearest Γ also stand for the longer waves that the mesh misses, so their shares, and those of the lowest frequencies, depend on the mesh.", "Tunnelling between branches is in the conductivity, and is left out of the shares of the heat and of the medians.", "The grains' walls are taken to scatter every phonon. The values by axis within one grain have the bulk crystal's tunnelling.", "An element's sites are numbered in the order in which the structure lists them.", "Wavevectors q are in the reciprocal axes of the conventional cell. After ≡ comes the shortest equivalent one.", "The remaining notes are on the crystal's structure and ground state.", "The gap in r²SCAN is typically 20 to 30% too narrow, by our tests."], "structure": {"cell": {"a": 3.677, "b": 11.139, "c": 5.365}, "sites": [["Ga", "4d", 0, 0.1592, 0], ["S", "2a", 0, 0, 0.2434], ["S", "4d", 0, 0.3337, 0.236]], "relaxed_in": "r²SCAN", "starting_structure": "a calculated one from the Alexandria database"}, "values": {"conductivity_W_per_m_K": 14, "conductivity_by_axis_W_per_m_K": {"a": 22, "b": 10, "c": 9.2}, "isotopically_pure_conductivity_W_per_m_K": 14, "conductivity_in_100_nm_grains_W_per_m_K": 7.6, "conductivity_by_axis_within_one_100_nm_grain_W_per_m_K": {"a": 13, "b": 5.1, "c": 4.4}, "frequency_below_which_heat_is_carried_in_100_nm_grains_cm-1": {"50%": 75, "90%": 136}, "percent_of_heat_by_the_lowest_three_branches_in_100_nm_grains": 72, "lattice_thermal_diffusivity_mm2_per_s": 8.4, "isochoric_heat_capacity_MJ_per_m3_K": 1.67, "heat_carriers": {"median_free_path_nm": 80, "median_speed_km_per_s": 2.5, "median_lifetime_ps": 30, "percent_of_heat_capacity_that_carries_half_the_heat": 2.0}, "heat_carriers_along_the_best_direction": {"median_speed_km_per_s": 2.2, "median_lifetime_ps": 20, "percent_of_heat_capacity_that_carries_half_the_heat": 1.9}, "heat_carriers_along_the_worst_direction": {"median_speed_km_per_s": 1.7, "median_lifetime_ps": 41, "percent_of_heat_capacity_that_carries_half_the_heat": 0.54}, "frequency_below_which_heat_is_carried_cm-1": {"50%": 57, "90%": 121}, "percent_of_heat_by_frequency_cm-1": {"0 to 20": 9, "20 to 40": 25, "40 to 60": 20, "60 to 80": 17, "80 to 100": 11, "100 to 120": 8, "120 to 140": 6, "over 140": 5}, "percent_of_heat_by_branch": {"1": 29, "2": 25, "3": 29, "4": 6, "5": 4, "6": 4, "7 to 15": 3}, "modes_that_carry_the_most_heat": [{"branch": 3, "at": "q = (1/17, 1/5, 1/13)", "equivalent_wavevectors": 8, "frequency_cm-1": 39, "speed_km_per_s": 4.1, "lifetime_ps": 81, "percent_of_heat": 2.0}, {"branch": 3, "at": "q = (1/17, 1/5, 0)", "equivalent_wavevectors": 4, "frequency_cm-1": 33, "speed_km_per_s": 4.7, "lifetime_ps": 92, "percent_of_heat": 1.7}, {"branch": 3, "at": "q = (0, 0, 1/13)", "equivalent_wavevectors": 2, "frequency_cm-1": 18, "speed_km_per_s": 3.6, "lifetime_ps": 290, "percent_of_heat": 1.5}, {"branch": 1, "at": "q = (1/17, 1/5, 1/13)", "equivalent_wavevectors": 8, "frequency_cm-1": 21, "speed_km_per_s": 2.5, "lifetime_ps": 160, "percent_of_heat": 1.4}, {"branch": 3, "at": "q = (0, 1/5, 0)", "equivalent_wavevectors": 2, "frequency_cm-1": 27, "speed_km_per_s": 4.4, "lifetime_ps": 130, "percent_of_heat": 1.4}, {"branch": 3, "at": "q = (1/17, 0, 0)", "equivalent_wavevectors": 2, "frequency_cm-1": 30, "speed_km_per_s": 5.5, "lifetime_ps": 91, "percent_of_heat": 1.3}, {"branch": 3, "at": "q = (0, 1/5, 1/13)", "equivalent_wavevectors": 4, "frequency_cm-1": 36, "speed_km_per_s": 4.5, "lifetime_ps": 74, "percent_of_heat": 1.2}, {"branch": 3, "at": "q = (1/17, 0, 1/13)", "equivalent_wavevectors": 4, "frequency_cm-1": 36, "speed_km_per_s": 5.1, "lifetime_ps": 57, "percent_of_heat": 1.1}], "heat_capacity_weighted_anharmonic_linewidth_percent_of_frequency": 0.93, "cubic_forces_at_classical_thermal_displacements_percent_of_harmonic": 18, "four_phonon_percent_of_heat_carrying_phonons_scattering": 12, "tunnelling_percent_of_conductivity": 1}, "ground_state": {"method": "r²SCAN", "program": "dft", "energy_above_hull_meV_per_atom": 0, "magnetic_order": "none"}, "notes_on_the_results": {"notes": ["The conductivity would be 18% higher without four-phonon scattering, and 3% lower in the relaxation-time approximation.", "Our own correction for the longest sound waves, which phono3py's mesh samples poorly, gives 8% of the conductivity.", "By the fitted force constants, the lowest optical mode at Γ is 88 cm⁻¹, moving the atoms mostly along a, with 89% of its kinetic energy on S (86% on S1) and 11% on Ga; and the lowest mode of the waves that double the cell, at the zone-boundary point q = (0, 0, 1) ≡ (0, 1, 0), is 40 cm⁻¹, moving the atoms mostly along a, with 69% of its kinetic energy on Ga and 31% on S (31% on S2). Under 40 cm⁻¹ the fit can be off by tens of cm⁻¹, and can hide a weak instability.", "A separate calculation of its harmonic spectrum, by frozen waves, found no imaginary mode at its own wavevectors."]}, "run_times": {"this_property": ["Drawing of randomly displaced supercells: 1 s on 4 vCPUs (Intel Xeon).", "r²SCAN single point, 210 runs: from 9 s (20 atoms, 12 k-points) to 53 s (30 atoms, 12 k-points) on 4 vCPUs (AMD EPYC), summing to 72 min.", "r²SCAN single point, 12 runs (30 atoms): from 10 s (18 k-points) to 24 s (24 k-points) on 16 vCPUs, summing to 2.9 min.", "r²SCAN DFPT permittivity and Born charges with their ground state (5 atoms, 128 k-points, further k-points of its own for the field's response): 54 s on 4 vCPUs (AMD EPYC).", "phono3py and FourPhonon, phonon Boltzmann transport with three-phonon scattering and randomly sampled four-phonon processes, after a fit of force constants to given forces (5 atoms, 2,210 three-phonon q-points): 3.9 min on 16 vCPUs (Intel Xeon).", "Together these used 6.7 vCPU-hours."]}}